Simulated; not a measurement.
{"series": "on amorphous Ta₂O₅ with 4.7 OH per nm²: first TaL₅ binds at O–H and loses L as HL; and in this step the grafted group loses L as HL to another O–H", "what_changes": "the ligand L", "about": "These values are gathered from the members' own records, and the series may have further members that aren't given here. A pair of members is compared in the methods that have both. The methods disagree on it if two put it in opposite orders, each by more than any stated margin, and it's otherwise too close to tell if one is within that margin. Signs are counted likewise. A percentage is null where the mean size is within the margin. Agreement between methods doesn't show that they're right.", "quantities": [{"quantity": "the barrier from the lowest earlier minimum on the surface to the saddle, in eV", "methods_and_checks": ["Plane-wave PAW DFT on slabs in the DFT code, with no zero-point terms. A learned potential proposed the structures, r²SCAN+rVV10 converged them, and any other method is a single point on those. This sort of step missed our check against measurements. Against 4 measured apparent activation energies, of silanes with silica's OH and of water with Al–CH₃, with zero-point terms added, r²SCAN+rVV10 was off by 0.27 eV on average (31% of their mean size), and too low in 2. On the same structures the error was 0.26 eV (30%) in HSE06-D3(BJ), 0.28 eV (33%) in rev-vdW-DF2, 0.48 eV (56%) in RPBE. Of 5 differences over 0.3 eV between those cases, r²SCAN+rVV10 had the right sign in 3, and was off by 0.45 eV (55%) on average. One reference was measured in supercritical CO₂, and one is our slope through two measured rates. No barrier of a metal precursor, or on a nitride, was checked. As a rough test of energies, one molecule's ligand exchanges in r²SCAN+rVV10 released this share of a whole cycle's measured heat, which includes the film's condensation: 72% for Al₂O₃. RPBE has no dispersion term, so can put a state that dispersion binds, as it does a large adsorbed molecule, far too high. The methods' agreement is therefore also counted without it."], "members": [{"member": "Cl", "note": "Its own record lists a doubt. Its step draws two distant sites together, and its energies may be far lower at a closer pair. It lies at whichever site of one amorphous patch its own search chose, so a difference from another member can be that of their sites.", "r²SCAN+rVV10": 0.68, "HSE06-D3(BJ)": 0.86, "rev-vdW-DF2": 0.66, "RPBE": 0.8, "ωB97M-V": 0.81}, {"member": "NMe₂", "note": "It lies at whichever site of one amorphous patch its own search chose, so a difference from another member can be that of their sites.", "r²SCAN+rVV10": 0.0, "HSE06-D3(BJ)": 0.01, "rev-vdW-DF2": 0.0, "RPBE": 0.01, "ωB97M-V": 0.02}], "agreement": {"margin": 0.03, "all methods but RPBE": {"on_each_member's_sign": {"agree": 1, "disagree": 0, "too_close_to_tell": 1}, "on_each_pair's_order": {"agree": 1, "disagree": 0}}, "all methods": {"on_each_member's_sign": {"agree": 1, "disagree": 0, "too_close_to_tell": 1}, "on_each_pair's_order": {"agree": 1, "disagree": 0}}, "HSE06-D3(BJ) against r²SCAN+rVV10": {"on_each_member's_sign": {"agree": 1, "disagree": 0, "too_close_to_tell": 1}, "on_each_pair's_order": {"agree": 1, "disagree": 0}, "mean_difference": 0.095, "mean_absolute_difference_as_percent_of_the_mean_size": 27.9, "mean_absolute_difference_in_changes_between_members_as_percent_of_their_mean_size": 25.0}, "rev-vdW-DF2 against r²SCAN+rVV10": {"on_each_member's_sign": {"agree": 1, "disagree": 0, "too_close_to_tell": 1}, "on_each_pair's_order": {"agree": 1, "disagree": 0}, "mean_difference": -0.01, "mean_absolute_difference_as_percent_of_the_mean_size": 2.9, "mean_absolute_difference_in_changes_between_members_as_percent_of_their_mean_size": 2.9}, "ωB97M-V against r²SCAN+rVV10": {"on_each_member's_sign": {"agree": 1, "disagree": 0, "too_close_to_tell": 1}, "on_each_pair's_order": {"agree": 1, "disagree": 0}, "mean_difference": 0.075, "mean_absolute_difference_as_percent_of_the_mean_size": 22.1, "mean_absolute_difference_in_changes_between_members_as_percent_of_their_mean_size": 16.2}, "RPBE against r²SCAN+rVV10": {"on_each_member's_sign": {"agree": 1, "disagree": 0, "too_close_to_tell": 1}, "on_each_pair's_order": {"agree": 1, "disagree": 0}, "mean_difference": 0.065, "mean_absolute_difference_as_percent_of_the_mean_size": 19.1, "mean_absolute_difference_in_changes_between_members_as_percent_of_their_mean_size": 16.2}}}, {"quantity": "the largest rise on the whole way from the reactants to the products, any desorption included, in eV", "methods_and_checks": ["Plane-wave PAW DFT on slabs in the DFT code, with no zero-point terms. A learned potential proposed the structures, r²SCAN+rVV10 converged them, and any other method is a single point on those. This sort of step missed our check against measurements. Against 4 measured apparent activation energies, of silanes with silica's OH and of water with Al–CH₃, with zero-point terms added, r²SCAN+rVV10 was off by 0.27 eV on average (31% of their mean size), and too low in 2. On the same structures the error was 0.26 eV (30%) in HSE06-D3(BJ), 0.28 eV (33%) in rev-vdW-DF2, 0.48 eV (56%) in RPBE. Of 5 differences over 0.3 eV between those cases, r²SCAN+rVV10 had the right sign in 3, and was off by 0.45 eV (55%) on average. One reference was measured in supercritical CO₂, and one is our slope through two measured rates. No barrier of a metal precursor, or on a nitride, was checked. As a rough test of energies, one molecule's ligand exchanges in r²SCAN+rVV10 released this share of a whole cycle's measured heat, which includes the film's condensation: 72% for Al₂O₃. RPBE has no dispersion term, so can put a state that dispersion binds, as it does a large adsorbed molecule, far too high. The methods' agreement is therefore also counted without it."], "members": [{"member": "Cl", "note": "Its own record lists a doubt. Its step draws two distant sites together, and its energies may be far lower at a closer pair. It lies at whichever site of one amorphous patch its own search chose, so a difference from another member can be that of their sites.", "r²SCAN+rVV10": 0.68, "HSE06-D3(BJ)": 0.86, "rev-vdW-DF2": 0.66, "RPBE": 0.8, "ωB97M-V": 0.81}, {"member": "NMe₂", "note": "It lies at whichever site of one amorphous patch its own search chose, so a difference from another member can be that of their sites.", "r²SCAN+rVV10": 1.13, "HSE06-D3(BJ)": 1.01, "rev-vdW-DF2": 0.93, "RPBE": 0.01, "ωB97M-V": 1.22}], "agreement": {"margin": 0.03, "all methods but RPBE": {"on_each_member's_sign": {"agree": 2, "disagree": 0}, "on_each_pair's_order": {"agree": 1, "disagree": 0}}, "all methods": {"on_each_member's_sign": {"agree": 1, "disagree": 0, "too_close_to_tell": 1}, "on_each_pair's_order": {"agree": 0, "disagree": 1}}, "HSE06-D3(BJ) against r²SCAN+rVV10": {"on_each_member's_sign": {"agree": 2, "disagree": 0}, "on_each_pair's_order": {"agree": 1, "disagree": 0}, "mean_difference": 0.03, "mean_absolute_difference_as_percent_of_the_mean_size": 16.6, "mean_absolute_difference_in_changes_between_members_as_percent_of_their_mean_size": 66.7}, "rev-vdW-DF2 against r²SCAN+rVV10": {"on_each_member's_sign": {"agree": 2, "disagree": 0}, "on_each_pair's_order": {"agree": 1, "disagree": 0}, "mean_difference": -0.11, "mean_absolute_difference_as_percent_of_the_mean_size": 12.2, "mean_absolute_difference_in_changes_between_members_as_percent_of_their_mean_size": 40.0}, "ωB97M-V against r²SCAN+rVV10": {"on_each_member's_sign": {"agree": 2, "disagree": 0}, "on_each_pair's_order": {"agree": 1, "disagree": 0}, "mean_difference": 0.11, "mean_absolute_difference_as_percent_of_the_mean_size": 12.2, "mean_absolute_difference_in_changes_between_members_as_percent_of_their_mean_size": 8.9}, "RPBE against r²SCAN+rVV10": {"on_each_member's_sign": {"agree": 1, "disagree": 0, "too_close_to_tell": 1}, "on_each_pair's_order": {"agree": 0, "disagree": 1}, "mean_difference": -0.5, "mean_absolute_difference_as_percent_of_the_mean_size": 68.5, "mean_absolute_difference_in_changes_between_members_as_percent_of_their_mean_size": 275.6}}}, {"quantity": "the reaction energy, in eV", "methods_and_checks": ["Plane-wave PAW DFT on slabs in the DFT code, with no zero-point terms. A learned potential proposed the structures, r²SCAN+rVV10 converged them, and any other method is a single point on those. This sort of step missed our check against measurements. Against 4 measured apparent activation energies, of silanes with silica's OH and of water with Al–CH₃, with zero-point terms added, r²SCAN+rVV10 was off by 0.27 eV on average (31% of their mean size), and too low in 2. On the same structures the error was 0.26 eV (30%) in HSE06-D3(BJ), 0.28 eV (33%) in rev-vdW-DF2, 0.48 eV (56%) in RPBE. Of 5 differences over 0.3 eV between those cases, r²SCAN+rVV10 had the right sign in 3, and was off by 0.45 eV (55%) on average. One reference was measured in supercritical CO₂, and one is our slope through two measured rates. No barrier of a metal precursor, or on a nitride, was checked. As a rough test of energies, one molecule's ligand exchanges in r²SCAN+rVV10 released this share of a whole cycle's measured heat, which includes the film's condensation: 72% for Al₂O₃. RPBE has no dispersion term, so can put a state that dispersion binds, as it does a large adsorbed molecule, far too high. The methods' agreement is therefore also counted without it."], "members": [{"member": "Cl", "note": "Its own record lists a doubt. Its step draws two distant sites together, and its energies may be far lower at a closer pair. It lies at whichever site of one amorphous patch its own search chose, so a difference from another member can be that of their sites.", "r²SCAN+rVV10": 0.47, "HSE06-D3(BJ)": 0.55, "rev-vdW-DF2": 0.49, "RPBE": 0.5, "ωB97M-V": 0.43}, {"member": "NMe₂", "note": "It lies at whichever site of one amorphous patch its own search chose, so a difference from another member can be that of their sites.", "r²SCAN+rVV10": -0.07, "HSE06-D3(BJ)": -0.16, "rev-vdW-DF2": -0.24, "RPBE": -1.56, "ωB97M-V": -0.08}], "agreement": {"margin": 0.03, "all methods but RPBE": {"on_each_member's_sign": {"agree": 2, "disagree": 0}, "on_each_pair's_order": {"agree": 1, "disagree": 0}}, "all methods": {"on_each_member's_sign": {"agree": 2, "disagree": 0}, "on_each_pair's_order": {"agree": 1, "disagree": 0}}, "HSE06-D3(BJ) against r²SCAN+rVV10": {"on_each_member's_sign": {"agree": 2, "disagree": 0}, "on_each_pair's_order": {"agree": 1, "disagree": 0}, "mean_difference": -0.005, "mean_absolute_difference_as_percent_of_the_mean_size": 31.5, "mean_absolute_difference_in_changes_between_members_as_percent_of_their_mean_size": 31.5}, "rev-vdW-DF2 against r²SCAN+rVV10": {"on_each_member's_sign": {"agree": 2, "disagree": 0}, "on_each_pair's_order": {"agree": 1, "disagree": 0}, "mean_difference": -0.075, "mean_absolute_difference_as_percent_of_the_mean_size": 35.2, "mean_absolute_difference_in_changes_between_members_as_percent_of_their_mean_size": 35.2}, "ωB97M-V against r²SCAN+rVV10": {"on_each_member's_sign": {"agree": 2, "disagree": 0}, "on_each_pair's_order": {"agree": 1, "disagree": 0}, "mean_difference": -0.025, "mean_absolute_difference_as_percent_of_the_mean_size": 9.3, "mean_absolute_difference_in_changes_between_members_as_percent_of_their_mean_size": 5.6}, "RPBE against r²SCAN+rVV10": {"on_each_member's_sign": {"agree": 2, "disagree": 0}, "on_each_pair's_order": {"agree": 1, "disagree": 0}, "mean_difference": -0.73, "mean_absolute_difference_as_percent_of_the_mean_size": 281.5, "mean_absolute_difference_in_changes_between_members_as_percent_of_their_mean_size": 281.5}}}]}